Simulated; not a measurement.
{"formula": "SrSbS2F", "space_group": "P-1", "property": "point defect", "of": {"defect": "Sr vacancy", "site": ["Sr", "2i", 0.2318, 0.4792, 0.106]}, "method": {"name": "r²SCAN+rVV10 supercell at one k-point, searched from several starting structures in PBEsol, corrected for its size, and set against HSE06's band edges", "program": "VASP 6.6.1, with our DFT code for the band edges and the permittivity, and pydefect 0.10.1 for the correction"}, "notes": ["Charges from +4 to −2 were calculated, in a supercell of 80 atoms whose images lie 11.7 Å apart. There, at one mean-value k-point, away from Γ, VASP relaxed 65 defect structures with PBEsol, and then, with r²SCAN+rVV10, the best at each charge that the defect held. A relaxation stops, often at its first step in the second functional, once it is predicted to gain under 4 meV more in the first or 8 meV in the second, and that gain is counted. One that runs out of steps may have up to 50 meV left. The size correction (after Kumagai and Oba) uses a static permittivity of 10.0 to 14.3 by axis. Of two sites it is on the one that is lowest at a charge of −2, by 0.01 eV in PBEsol. Its other charges were started only there, and on another site its levels may differ.", "Only the nearest neighbours are listed, so longer bonds may be left out.", "The remaining notes are on the crystal's structure and ground state.", "The gap in r²SCAN+rVV10 is typically 20 to 30% too narrow, by our tests."], "caution": "Some of these results are doubtful; see the notes after them.", "structure": {"cell": {"a": 5.785, "b": 5.857, "c": 13.34, "alpha": 85.58, "beta": 86.12, "gamma": 89.84}, "sites": [["Sr", "2i", 0.2318, 0.4792, 0.106], ["Sr", "2i", 0.2682, 0.0162, 0.8939], ["Sb", "2i", 0.2295, 0.9635, 0.3688], ["Sb", "2i", 0.2735, 0.5975, 0.6318], ["S", "2i", 0.1599, 0.3813, 0.3772], ["S", "2i", 0.2186, 0.9615, 0.1909], ["S", "2i", 0.2809, 0.5278, 0.8093], ["S", "2i", 0.335, 0.0203, 0.6291], ["F", "2i", 0.0001, 0.2489, 0.9993], ["F", "2i", 0.5, 0.2516, 0.9992]], "relaxed_in": "r²SCAN+rVV10", "starting_structure": "a calculated one from the Open Quantum Materials Database"}, "values": {"stable_charges": null, "transition_levels": null, "formation_energy_with_fermi_level_at_valence_band_top_eV": null, "formation_energy_with_fermi_level_in_mid_gap_eV": null}, "ground_state": {"method": "r²SCAN+rVV10", "program": "our DFT code", "energy_above_hull_meV_per_atom": 0, "magnetic_order": "none"}, "notes_on_the_results": {"notes": ["The band edges are HSE06's, by our DFT code, 2.1 eV apart. Aligned by the mean electrostatic potential, HSE06's valence-band top lies 0.31 eV below r²SCAN+rVV10's, and its conduction-band bottom 0.16 eV above r²SCAN+rVV10's, whose gap is 1.59 eV with the supercell's settings. These values leave out spin–orbit coupling, which hardly changes the ground state's gap. Unless it is said below, a deep level stays put while those edges move, so its depth changes by that edge's shift.", "The defect's levels aren't settled, since at a charge of +2 a run didn't finish or didn't settle.", "The study goes on without counting those runs of the defect, so none of the numbers below is settled. As the Fermi level rises through the gap, the defect's charge goes from +2 to 0, then −2. (+2/0) lies 0.74 eV above the valence-band top and 1.31 eV below the conduction-band bottom. It takes more than one electron at once (negative U), and there the charge +1 lies 0.34 eV higher. (0/−2) lies 1.05 eV above the valence-band top and 1.01 eV below the conduction-band bottom. It takes more than one electron at once, but there the charge −1 lies 0.07 eV higher with its hole self-trapped (and its self-interaction taken out), so near that a negative U isn't shown.", "At a charge of −2, its 4 nearest F (at first 2.49 Å away) move about 0.25 Å outwards. At a charge of 0, one S atom nearby moves 1.3 Å towards the site, and then has 1 S at 2.09 Å and 1 Sb at 2.53 Å, while one other S atom moves 0.9 Å towards the site. At a charge of +2, one S atom nearby moves 2.6 Å, and then has 2 S at 2.07 to 2.12 Å.", "Formation energy, not settled: 3.06 eV with the Fermi level in mid-gap (1.57 eV at the valence-band top and 1.04 eV at the conduction-band bottom), under the conditions of growth that favour the defect most, with a chemical potential, counted from the element at 0 K, of −5.55 eV for Sr, in equilibrium with elemental S, solid SrF₂ from the Materials Project and solid Sb₂S₃ from the Materials Project. Under the conditions that favour it least, it costs 1.30 eV more.", "At a charge of −1 the defect can capture an electron from the conduction-band bottom, which frees 1.07 eV. Its luminescence isn't settled, since its levels aren't, so these numbers are only for information. The atoms then move, by 4.5 amu^½ Å in mass-weighted distance, and give 0.68 eV to phonons, so the emission peaks at 0.39 eV. Of that relaxation, 0.15 eV is the correction for the cell's size, mostly for the ions' polarisation beyond it. The motion and its forces are only those within the cell. By the forces that set off that motion, the phonons' mean energy is 23 meV, and so the Huang–Rhys factor is 30. That makes the band 0.30 eV wide at half its height in the cold, and 0.46 eV at 300 K. The two states' parabolas cross 0.06 eV up, which is the classical barrier to capture without light. Any error in HSE06's gap passes into these energies. This capture is at the level (−1/−2), 0.99 eV above the valence-band top and 1.07 eV below the conduction-band bottom. That isn't among the levels above, since the state at a charge of −1 misses being stable by 0.07 eV where it comes nearest. In that state the hole traps itself. It is shared by two S, which close from 3.68 to 3.18 Å and hold 58% and 25% of its orbital.", "At a charge of +2 and 0 at least one starting structure didn't settle, or rearranged the whole cell, and is left out. At a charge of 0 or above, the vacancy's holes can bond the anions around it in many ways. So further starting structures brought those anions together, or moved one towards the empty site. The most promising new structures, if any, were also relaxed in r²SCAN+rVV10, and count where it finds them clearly lower. A still lower one isn't ruled out.", "These further numbers aren't settled. A state at a charge of +3 isn't counted, since this method can't put a further, loosely held hole on the same footing as the trapped first one. If it is counted, then by r²SCAN+rVV10's own states, at +4, +3, +2, +1, 0, −1 and −2, without the trapped one, (+3/+2) lies 0.11 eV above the valence-band top."], "on_the_method": {"known_error": "This sort of defect wasn't checked systematically, but donors' levels deeper than 0.1 eV were 0.4 eV from measured ones on average, and anion vacancies' 0.6 eV; formation energies were 0.5 eV off for Schottky and Frenkel pairs, nearly all in halides, and a like calculation of neutral oxygen vacancies was 0.8 eV off."}}, "run_times": {"this_property": ["Our DFT code, r²SCAN single point (20 atoms, 24 k-points): 19 s on 4 vCPUs (AMD EPYC).", "Our DFT code, r²SCAN single point (20 atoms, 100 k-points): 16 s on 16 vCPUs (AMD EPYC).", "Our DFT code, r²SCAN single point with band energies, 3 runs (20 atoms, 24 k-points): from 8 s (bands at 15 k-points) to 13 s (bands at 70 k-points) on 16 vCPUs (AMD EPYC), summing to 33 s.", "Our DFT code, HSE06 single point with band energies (20 atoms, 24 k-points, bands at 3 k-points): 2.0 min on 32 vCPUs (Intel Xeon).", "Our DFT code, r²SCAN single point with band energies (20 atoms, 50 k-points, bands at 4 k-points): 13 s on 16 vCPUs (Intel Xeon).", "Our DFT code, r²SCAN DFPT Γ-point phonons, permittivity and Born charges with their ground state (20 atoms, 36 k-points, further k-points of its own for the field's response): 4.0 min on 16 vCPUs (Intel Xeon).", "pydefect, finite-size charge corrections, 57 runs: 2 to 7 s each on 4 vCPUs, summing to 2.9 min.", "Its runs, timed or not, include those on the perfect crystal, and any on an element, but not those behind its hull of competing phases."]}}